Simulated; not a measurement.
{"formula": "Cs2NaTlF6", "space_group": "Fm-3m", "property": "large polarons", "method": {"name": "r²SCAN, by Fröhlich's model and Feynman's solution of it, from the band masses, the Born charges and the vibrations at Γ", "program": "dft", "known_error": "In our tests on six simple semiconductors and halides, the electrons' coupling lay within 20% of the value that follows from measurements in five (listed by Devreese, arXiv:cond-mat/0004497) and was half of it in CuCl (whose measured phonon we took from memory), and holes, edges of d or f bands and compounds of Pb, Bi or Po weren't tested."}, "notes": ["Spin–orbit coupling is left out. Where an edge is made of the levels of Tl, other than s levels, it can change that carrier's mass severalfold, and the other values change with the mass.", "Masses are in electron masses, at the polar phonons' energy from each band edge, and α is the Fröhlich coupling. The model leaves out short-range forces, which can trap a carrier whatever its α.", "The remaining notes are on the crystal's structure and ground state.", "The gap of a halide in r²SCAN is typically 25 to 35% too narrow, by our tests."], "values": {"electron_frohlich_coupling": 5.15, "electron_polaron_binding_meV": 187, "electron_polaron_mass_m_e": 3.3, "hole_frohlich_coupling": 22.0, "hole_polaron_binding_meV": null, "hole_polaron_mass_m_e": null, "mean_longitudinal_polar_phonon_meV": 34}, "structure": {"cell": {"a": 8.99}, "sites": [["Cs", "8c", 0.25, 0.25, 0.25], ["Na", "4a", 0, 0, 0], ["Tl", "4b", 0.5, 0.5, 0.5], ["F", "24e", 0.2576, 0, 0]], "relaxed_in": "r²SCAN", "starting_structure": "a calculated one from the Materials Project"}, "ground_state": {"method": "r²SCAN", "program": "dft", "energy_above_hull_meV_per_atom": 0, "magnetic_order": "none"}, "notes_on_the_results": {"notes": ["ε∞ is 2.37 and ε₀ is 7.23, and 1/ε∞ − 1/ε₀, as a mean over directions, is 0.284. The longitudinal polar modes that screen most lie between 23 and 54 meV.", "Electrons, at Γ: the conductivity mass is 0.80, and α uses ⟨√m⟩² = 0.78. Summed over the polar modes, α is 5.15, and with a mean phonon of 34 meV the length √(ħ/2mω) is 12.0 Å. The polaron is bound by 187 meV, and its mass is 3.3.", "Holes, at Γ: the conductivity mass is 9.9, and α uses ⟨√m⟩² = 14, over 2 bands. Summed over the polar modes, α is 22.00, and with a mean phonon of 34 meV the length √(ħ/2mω) is 2.8 Å. The polaron is bound by 1820 meV, and its mass is 42000. The bands' mixing, which is left out, would make the polaron heavier. By direction and band, the masses run from about 2.7 to 600 or more, so one mass stands for them only roughly. The polaron's binding and mass count as no value, since so strongly coupled a carrier may well trap itself and hop, which a large polaron's model doesn't describe. Many carriers would lie further from the edge than the band was followed, so the conductivity mass and the polaron's mass are rough.", "Each band within 0.12 eV of an edge is calculated out to 0.4 Å⁻¹ from it, and interpolated smoothly between the calculated directions. The conductivity mass is from the carriers' mean squared speed in those bands, by Boltzmann's weights. Their kT is set to two fifths of the phonons' energy, so that a parabolic band's current would be carried at that energy.", "For the coupling and the range of masses, a band is taken as a parabola in each direction, which understates α and the polaron's mass where it flattens further out. Where it doesn't reach the phonons' energy, the parabola is fitted where it comes nearest to that, and is rough. In the coupling, a split-off band counts by its Boltzmann factor at 300 K, or is left out if it's over 0.04 eV away and flat in some direction. A polaron's mass is the conductivity mass times the factor that Feynman's whole solution gives for the ellipsoid that best fits its band."]}, "run_times": {"this_property": ["r²SCAN DFPT Γ-point phonons, permittivity and Born charges with their ground state (10 atoms, 4×4×4 k-mesh, further k-points of its own for the field's response): 39 s on 4 vCPUs (AMD EPYC).", "r²SCAN single point with band energies (10 atoms, 4×4×4 k-mesh, bands at 49 k-points): 8 s on 4 vCPUs (AMD EPYC).", "Together these used 3.1 vCPU-minutes."]}}